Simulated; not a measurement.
{"formula": "Gd2Pt", "space_group": "Pnma", "property": "relaxed structure and formation energy", "method": {"name": "r²SCAN", "program": "dft", "known_error": "On alloys and other crystals with few anions or none in our tests, it missed measured formation enthalpies by 0.05 eV per atom and volumes by 1.5% on average. Its competing phases and elements may have used one too. Put on one zero, their energies agreed within 0.13 meV per atom in nine of ten, but about one magnetic run in fifty ended in another state."}, "notes": ["A learned potential took the relaxation's first steps, and DFT finished it. No distortion of lower symmetry was looked for, except any that an order of spins or orbitals brings, so the crystal may be unstable against one.", "The values with spin–orbit coupling rest on a further run, with no atom moved and the spins started along c. All the others leave it out.", "The hull is built from a list of measured and predicted phases of these elements, in the same method. Most of those were relaxed by a learned potential and then loosely by DFT, which in a few left the potential's cell as it was.", "In our tests the cohesive energies of 22 transition metals missed by 0.4 eV per atom on average, and a compound carries its elements' errors in proportion.", "The states at the Fermi level are averaged over about 0.1 eV.", "A label such as Gd1 counts that element's sites, in the structure's order.", "The formation energy is relative to ferromagnetic hcp Gd and fcc Pt.", "Our list of phases has no other structure of this formula, so none was compared.", "r²SCAN can choose the wrong magnetic order in a metal."], "caution": "Some of these results are doubtful; see the notes after them.", "structure": {"cell": {"a": 7.17, "b": 4.851, "c": 8.87}, "sites": [["Gd", "4c", 0.0086, 0.25, 0.1671], ["Gd", "4c", 0.1453, 0.25, 0.5855], ["Pt", "4c", 0.2443, 0.25, 0.9079]], "relaxed_in": "r²SCAN", "before_relaxation": {"source": "a measured one from the Crystallography Open Database", "space_group": "Pnma", "cell": {"a": 7.186, "b": 4.813, "c": 8.854}, "sites": [["Gd", "4c", 0.0117, 0.25, 0.1705], ["Gd", "4c", 0.1462, 0.25, 0.581], ["Pt", "4c", 0.2424, 0.25, 0.9047]]}}, "values": {"formation_energy_eV_per_atom": -0.915, "energy_above_hull_meV_per_atom": 10, "cohesive_energy_eV_per_atom": 5.49, "band_gap_eV": 0.0, "states_at_fermi_level_per_eV_per_atom": 0.85, "unenhanced_sommerfeld_coefficient_mJ_per_K2_per_mol_of_atoms": 2.01, "density_g_per_cm3": 10.97, "volume_Å3_per_atom": 25.71, "magnetic_order": "ferromagnetic", "kind_of_order_is_decided_in_this_method": false, "net_moment_μB_per_formula_unit": 15.23, "formation_energy_with_spin_orbit_eV_per_atom": -0.91, "band_gap_with_spin_orbit_eV": 0.0, "states_at_fermi_level_with_spin_orbit_per_eV_per_atom": 0.81, "dimensions_of_bonding": 3, "is_polar": false, "nearest_neighbours_Å": {"Gd–Pt": 2.85}, "neighbours": {"Gd1": "5 Pt (1 at 2.85, 2 at 3.10 and 2 at 3.69 Å) and 5 Gd (1 at 3.44, 2 at 3.45 and 2 at 3.54 Å)", "Gd2": "4 Pt (1 at 2.88, 1 at 2.95 and 2 at 3.00 Å) and 7 Gd (1 at 3.44, 2 at 3.45 and 4 at 3.54 Å)", "Pt": "9 Gd (7 at 2.85 to 3.10 and 2 at 3.69 Å)"}, "lowest_mixture_of_other_formulas": [{"formula": "Gd7Pt3", "space_group": "P6_3mc", "share_of_atoms": 0.667, "formation_energy_eV_per_atom": -0.853, "structure_is_by_analogy": true}, {"formula": "Gd3Pt2", "space_group": "R-3", "share_of_atoms": 0.333, "formation_energy_eV_per_atom": -1.068, "structure_is_by_analogy": true}], "energy_above_that_mixture_meV_per_atom": 10}, "measured": ["Measured at an unlisted temperature: a = 7.186 Å, b = 4.813 Å and c = 8.854 Å (Acta Crystallographica B 34, 9, 1978; COD 2106105). The relaxed volume is 0.8% larger. In the measured cell, the relaxed fractional coordinates put every atom within 0.04 Å of its measured place.", "Measured: volume 25.52 Å³/atom (diffraction)."], "notes_on_the_results": {"notes": ["The relaxed crystal is itself among the listed phases, and the Materials Project or the COD lists a sample in its space group.", "The magnetic order is undecided, since the lowest states are too close to rank with confidence."]}, "run_times": {"relaxation_and_ground_state": ["r²SCAN single point (12 atoms, 36 k-points, spin-polarised): 33 s on 4 vCPUs (AMD EPYC).", "r²SCAN single point, 22 runs (spin-polarised): from 12 s (12 atoms, 144 k-points, light settings) to 69 s (24 atoms, 160 k-points) on 16 vCPUs (AMD EPYC), summing to 13 min.", "r²SCAN relaxation, 3 runs (spin-polarised): from 35 s (12 atoms, 144 k-points, 5 steps) to 79 s (24 atoms, 72 k-points, 5 steps) on 16 vCPUs (AMD EPYC), summing to 2.6 min.", "r²SCAN single point with band energies (12 atoms, 320 k-points, bands at 156 k-points, spin-polarised): 66 s on 16 vCPUs (AMD EPYC).", "r²SCAN single point with density of states (12 atoms, 72 k-points, 576-point k-mesh for the density of states, spin-polarised): 97 s on 16 vCPUs (Intel Xeon).", "r²SCAN+SOC single point with density of states (12 atoms, 72 k-points, 576-point k-mesh for the density of states): 11 min on 16 vCPUs (AMD EPYC).", "Together these used 7.9 vCPU-hours."]}}